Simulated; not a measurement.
{"formula": "K2Mo2O7", "space_group": "P-1", "property": "relaxed structure and ground state", "method": {"name": "PBE0", "program": "dft", "in_general": "The crystal is relaxed with density functional theory in a plane-wave PAW code, using PBE0, a hybrid functional with a quarter of exact exchange, with spin. DFT starts from a learned potential's guess (PET-MAD or PET-OMat) where that lies near the starting structure, and from the starting structure too where the guess goes far. A few collinear magnetic orders are tried wherever a moment survives, and the relaxation keeps the starting symmetry unless such an order lowers it. All this is at 0 K, for perfectly ordered crystals, without zero-point energy, spin–orbit coupling, a Hubbard U or long-range dispersion forces. Here r²SCAN relaxes each crystal first and searches its magnetic orders. PBE0 then relaxes it again on a coarser k-mesh, and its energy is corrected to the usual mesh by the change that r²SCAN shows between the two. In HSE06, where we tested it, that leaves an error of about 2 meV per atom in an insulator, and up to 20 in a metal. Where both functionals give a crystal no moments and a gap of over 0.15 eV, and r²SCAN shows that the coarser mesh displaces its structure, that is corrected in the same way."}, "structure": {"cell": {"a": 7.031, "b": 7.301, "c": 7.65, "alpha": 81.43, "beta": 69.25, "gamma": 86.09}, "sites": [["K", "2i", 0.1953, 0.338, 0.3383], ["K", "2i", 0.2545, 0.8791, 0.0635], ["Mo", "2i", 0.2628, 0.4081, 0.7975], ["Mo", "2i", 0.3292, 0.8504, 0.5542], ["O", "2i", -0.0045, 0.5955, 0.1598], ["O", "2i", 0.1295, 0.9552, 0.7113], ["O", "2i", 0.2117, 0.7148, 0.4571], ["O", "2i", 0.3281, 0.2719, 0.9743], ["O", "2i", 0.3529, 0.6443, 0.7631], ["O", "2i", 0.3852, 0.3121, 0.5894], ["O", "2i", 0.4383, 0.0339, 0.3636]], "relaxed_in": "PBE0", "starting_structure": "a measured one from the Crystallography Open Database", "before_relaxation": {"space_group": "P-1", "cell": {"a": 6.95, "b": 7.24, "c": 7.51, "alpha": 82.5, "beta": 68, "gamma": 88}, "sites": [["K", "2i", 0.191, 0.3342, 0.3467], ["K", "2i", 0.2627, 0.8816, 0.0627], ["Mo", "2i", 0.255, 0.4122, 0.8045], ["Mo", "2i", 0.328, 0.8496, 0.5528], ["O", "2i", 0.0159, 0.5869, 0.1488], ["O", "2i", 0.1211, 0.9584, 0.7163], ["O", "2i", 0.211, 0.7072, 0.4487], ["O", "2i", 0.3221, 0.2749, 0.9817], ["O", "2i", 0.3384, 0.6463, 0.7686], ["O", "2i", 0.3829, 0.3165, 0.5852], ["O", "2i", 0.4449, 0.0365, 0.355]]}}, "values": {"volume_Å3_per_atom": 16.5, "density_g_per_cm3": 3.5, "formation_energy_eV_per_atom": -2.08, "band_gap_eV": 5.83, "least_direct_gap_eV": 5.83, "magnetic_order": "none"}, "measured": ["Measured at an unlisted temperature: a = 6.950 Å, b = 7.240 Å, c = 7.510 Å, α = 82.50°, β = 68.00° and γ = 88.00° (Kristallografiya 16, 742, 1971; COD 1530332). The relaxed volume is 4.5% larger. In the measured cell, the relaxed fractional coordinates put every atom within 0.16 Å of its measured place."], "notes_on_the_results": {"notes": ["Relaxed K₂Mo₂O₇: space group P-1, 22 atoms in the primitive cell, 16.50 Å³ per atom, 3.50 g/cm³", "Neighbours: K1 has 8 O at 2.68 to 3.39 Å [2 more O at 3.61 to 3.69 Å]. K2 has 9 O at 2.69 to 3.36 Å. Mo1 has 4 O (2 at 1.73, 1 at 1.75 and 1 at 1.83 Å) [MoO₄ tetrahedron]. Mo2 has 6 O (3 at 1.71 to 1.81 and 3 at 2.07 to 2.27 Å) [MoO₆ octahedron, uneven bonds, angles 75 to 104°]. O1 has 1 Mo at 1.73 Å and 2 K at 2.69 and 2.76 Å. O2 and O3 have 1 Mo at 1.71 to 1.73 Å and 3 K at 2.75 to 3.39 Å. O4 has 1 Mo at 1.73 Å and 3 K (1 at 2.71, 1 at 2.89 and 1 at 2.99 Å). O5 has 2 Mo at 1.83 and 2.07 Å (125° apart) and 2 K at 2.93 and 3.00 Å. O6 has 2 Mo at 1.75 and 2.27 Å (141° apart) and 1 K at 2.68 Å. O7 has 2 Mo at 1.81 and 2.20 Å (103° apart) and 3 K (1 at 2.73, 1 at 3.21 and 1 at 3.36 Å). The shortest Mo–Mo distance is 3.16 Å, K–K 3.73 Å and K–Mo 3.78 Å.", "Formation energy: −2.080 eV per atom, from bcc K (space group Im-3m), bcc Mo (space group Im-3m) and O₂ molecules.", "Magnetism: no moments.", "r²SCAN had relaxed the crystal to 15.99 Å³ per atom.", "Band gap (PBE0): 5.83 eV, direct, at the zone-boundary point k = (0.5, 0.5, 0.5). The valence bands are as high at the zone-boundary point k = (0, 0.5, 0), to within 0.01 eV. The conduction bands are as low at a point near k = (0.59, 0.36, 0.47), to within 0.01 eV. On this structure r²SCAN's gap is 3.99 eV, and direct, at a point near k = (0.42, −0.4, 0.43). Here k is in the reciprocal axes of the conventional cell."]}, "run_times": {"this_calculation": ["The learned potential PET-MAD, first guess at the structure, which DFT may not use (22 atoms): 13 s on 4 vCPUs (Intel Xeon).", "r²SCAN single point, 2 runs (22 atoms): 7 s (12 k-points) and 18 s (36 k-points, spin-polarised) on 4 vCPUs (AMD EPYC).", "r²SCAN single point, 2 runs (22 atoms, 120 k-points): 9 to 11 s each on 16 vCPUs (AMD EPYC).", "r²SCAN relaxation (22 atoms, 36 k-points, 7 steps): 85 s on 4 vCPUs (AMD EPYC 7R43).", "PBE0 relaxation (22 atoms, 12 k-points, 9 steps): 55 s on 16 vCPUs (AMD EPYC).", "r²SCAN single point with band energies, 3 runs (22 atoms, 36 k-points): from 6 s (bands at 15 k-points) to 13 s (bands at 126 k-points) on 16 vCPUs (AMD EPYC), summing to 28 s.", "PBE0 single point with band energies (22 atoms, 18 k-points, bands at 5 k-points): 38 s on 16 vCPUs (Intel Xeon).", "Together these used 46 vCPU-minutes."]}}